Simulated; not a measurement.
{"subject": "Diffusion of one Os adatom on bare NiAl(110)", "series": ["Adatoms on bare NiAl(110), in which the adatom changes", "Os adatoms on bare faces of compounds and semiconductors, in which the substrate changes"], "substrate": "The cell has Al₃₂Ni₃₂ and one adatom, in 11.43 × 9.90 Å at 125°, and is 21.6 Å high. The slab was cut from the bulk crystal, with 4 atomic layers. The lowest 2 are held at the bulk's places. Its lattice constants are r²SCAN+rVV10's. The clean slab was relaxed in each semilocal method, also from one random shake, which found nothing lower by over 0.02 eV.", "method": {"r²SCAN+rVV10": "Plane-wave PAW in the DFT code, with a cutoff of 570 eV (the middle of a smooth one), 3 × 3 k-points centred on Γ, Gaussian smearing of 0.15 eV extrapolated to zero, and a dipole correction. Spin is collinear, with a free moment. Each site and saddle is converged to 0.03 eV/Å on DFT's own forces, and each saddle's DFT curvature along its path is negative or nearly zero, unless a doubt says otherwise. Forces had an SCF tolerance of 1e-6 eV an atom, which is looser than the default. Each energy had the default, and the program's search for lower electronic states.", "rev-vdW-DF2": "Converged in the same way in the same cell, with a cutoff of 420 eV. Its points began at r²SCAN+rVV10's, and it had no search of its own for other sites or paths.", "RPBE": "Converged in the same way in the same cell, with a cutoff of 420 eV. Its points began at r²SCAN+rVV10's, and it had no search of its own for other sites or paths.", "search": "The learned potential PET-OMat-S v1.0.0, corrected to this case's 9 r²SCAN+rVV10 points, proposed the structures. From 5 unlike places it found 2 sites and traced 2 paths between sites. Exchange with the surface's atoms isn't covered. Every energy here is DFT's, but which sites a saddle joins, and the stability of each point in other directions, rest on that corrected potential.", "left_out": "The energies have no zero-point or thermal part, and no spin–orbit coupling. The cell is neutral, and the surface has no defects but those named."}, "known_errors": ["Against 87 measured barriers on flat faces, mostly of metals, r²SCAN+rVV10's median error is 26% (0.08 eV), more often too high than too low, which misses our mark of 20%. Between cases that share an adatom or a substrate and differ by over 0.1 eV, it has the right order in 169 of 186 pairs, with a mean error of 47% of the mean difference. The measurements have errors too, and those of different laboratories sometimes differ severalfold. Only 9 of them aren't on metals (Ge(001), Si(001), TiO2(110), graphene), and there the median error is 31% (0.09 eV), or 26% in PBEsol.", "Against 26 measured adsorption energies of metal atoms, nearly all on metals, r²SCAN+rVV10's median error is 26% (0.53 eV; always guessing the measured median gives 15%), and it binds too strongly in 21. That misses our mark of 10%.", "A harder search from other starts, begun on another potential, was made for 19 random cases of this sort (4 slower ones, on the less symmetric faces above all, had not ended, and may do worse). It changed 1 of 18 barriers by over 0.03 eV (+0.12 eV), and 3 more had a value in only one of the searches. Rearranged structures are only met by chance, and it met one over 0.1 eV below the usual search's lowest in 4 of those cases. In one its lowest site was 0.1 eV (3%) lower.", "Thicker or wider slabs of this sort weren't tried with an adatom."], "meanings": "An adsorption energy is from the clean slab and the free atom, and is negative where the atom binds. A barrier for hopping is the highest saddle on the lowest route that was found from the adatom's lowest site to a copy of it, less that site's energy. A structure counts as rearranged, and not as a site, if an atom of the slab has left its place, or if the adatom lies over 2 Å below where it would touch the slab from above (by covalent radii).", "energies_eV": {"barrier for hopping, in the easiest direction": {"r²SCAN+rVV10": 0.852, "rev-vdW-DF2": 0.786, "RPBE": 0.701}, "adsorption energy": {"r²SCAN+rVV10": -5.317, "rev-vdW-DF2": -5.47, "RPBE": -4.518}}, "agreement_between_methods": ["The barrier for hopping spans 0.151 eV among these 3 methods, or 19% of their mean size.", "The adsorption energy spans 0.952 eV among these 3 methods, or 19% of their mean size.", "They agree on the sign of each energy that more than one of them gives."], "rates_per_second": {"about": "At 25, 100, 250 and 400 °C, for crossing one copy of that saddle from the site that its barrier counts from, by transition-state theory with no tunnelling or recrossing. Every method takes r²SCAN+rVV10's prefactors, which treat the adatom alone, on a held slab, as a quantum harmonic oscillator. The prefactors haven't been checked against measurements, and an error of 0.1 eV in a barrier changes a rate 49-fold at 25 °C and 5.6-fold at 400 °C.", "hopping, in the easiest direction": {"prefactor": "2.9e12, 2.9e12, 2.9e12, 2.9e12 (from vibrations of 3.1, 3.4 and 4.1 THz at the site, and 3.3 and 4.4 THz across the saddle)", "r²SCAN+rVV10": "1.2e-2, 9.1e0, 1.8e4, 1.2e6", "rev-vdW-DF2": "1.5e-1, 7.1e1, 7.8e4, 3.8e6", "RPBE": "4.1e0, 1.0e3, 5.2e5, 1.6e7", "fastest_over_slowest": "3.6e2, 1.1e2, 28, 14"}}, "routes_in_r²SCAN+rVV10": {"barrier for hopping, in the easiest direction": "Routes of this height span the whole plane. On the corrected potential one of them has 1 move, of 2.9 Å, and advances by (2.9, 0.0) Å."}, "sites_and_saddles_in_r²SCAN+rVV10": {"lowest site": {"nearest_neighbours_A": "2 Ni at 2.32, 2 Al at 2.47", "height_over_the_clean_slab's_outermost_atom_A": 1.42, "most_displaced_atom_of_the_slab": "Ni, by 0.35 Å", "adatom's_Bader_charge_e": -1.23, "adatom's_Hirshfeld_moment_muB": 1.66, "cell's_moment_muB": 2.08, "change_in_the_work_function_eV": -0.29, "atoms_around_the_adatom_A": "Os 0.00 0.00 0.00; Ni 1.76 0.00 -1.51; Ni -1.76 0.00 -1.51; Al 0.00 2.04 -1.40; Al 0.00 -2.04 -1.40; Al 0.00 0.00 -3.39; Al 2.92 -2.07 -1.40; Al 2.92 2.07 -1.40; Al -2.92 2.07 -1.40; Al -2.92 -2.07 -1.40"}, "saddle of the hop": {"energy_over_the_lowest_site_eV": 0.852, "nearest_neighbours_A": "1 Ni at 2.25, 1 Al at 2.36, 1 Al at 2.64", "height_over_the_clean_slab's_outermost_atom_A": 1.61, "most_displaced_atom_of_the_slab": "Ni, by 0.26 Å", "adatom's_Bader_charge_e": -1.1, "adatom's_Hirshfeld_moment_muB": 2.01, "cell's_moment_muB": 2.19, "change_in_the_work_function_eV": -0.36, "adatom's_rough_share_of_the_motion_along_the_path": 0.84, "atoms_around_the_adatom_A": "Os 0.00 0.00 0.00; Ni 0.64 1.03 -1.90; Al -0.91 -1.40 -1.67; Al 1.90 -1.17 -1.42; Ni -2.16 0.77 -1.66; Al -0.87 2.89 -1.58; Ni 0.64 -3.30 -1.80; Al 2.02 2.89 -1.61; Al -0.87 0.80 -3.72; Ni 0.59 -1.21 -3.70; Ni 3.42 0.81 -1.81"}, "other site 1": {"energy_over_the_lowest_site_eV": 0.543, "nearest_neighbours_A": "1 Al at 2.34, 1 Al at 2.35, 1 Ni at 2.50, 1 Ni at 2.52", "height_over_the_clean_slab's_outermost_atom_A": 1.55, "most_displaced_atom_of_the_slab": "Al, by 0.26 Å", "adatom's_Hirshfeld_moment_muB": 1.75, "cell's_moment_muB": 2.58, "change_in_the_work_function_eV": -0.3, "atoms_around_the_adatom_A": "Os 0.00 0.00 0.00; Al 1.68 -0.02 -1.64; Al -1.68 -0.02 -1.64; Ni 0.00 1.92 -1.60; Ni 0.00 -1.95 -1.59; Ni 0.00 -0.02 -3.66; Ni 2.98 2.04 -1.75; Ni -2.98 2.04 -1.75; Ni 2.98 -2.08 -1.75; Ni -2.98 -2.08 -1.75"}}, "clean_surface": {"work_function_eV": {"r²SCAN+rVV10": 4.87, "rev-vdW-DF2": 4.87, "RPBE": 4.61}, "top_layer's_d_band_centre_from_the_Fermi_level_eV": {"r²SCAN+rVV10": {"Ni": -1.64}}}, "free_atom": {"moment_muB": {"r²SCAN+rVV10": 4.0, "rev-vdW-DF2": 4.0, "RPBE": 4.0}}, "run_times": ["r²SCAN+rVV10 relaxation of a clean slab (64 atoms): 407 s on 16 vCPUs (AMD EPYC).", "search for sites and paths on the learned potential PET-OMat-S v1.0.0 (65 atoms): 45 s on 8 vCPUs (Intel Xeon).", "r²SCAN+rVV10 single points that steer the search in the DFT code, 3 runs (65 atoms): 13 to 17 s each on one H100.", "search for sites and paths on the learned potential PET-OMat-S v1.0.0, corrected to the DFT points so far, 2 runs (65 atoms): 129 to 217 s each on 8 vCPUs (AMD EPYC).", "r²SCAN+rVV10 points that settle a minimum, and its search for lower states, in the DFT code, 2 runs (65 atoms): 40 to 44 s each on one H100.", "r²SCAN+rVV10 points that settle a saddle, and its search for lower states, in the DFT code (65 atoms): 34 s on one H100.", "r²SCAN+rVV10 single point of a clean slab, with the search for lower states, in the DFT code (64 atoms): 1,189 s on 16 vCPUs (Intel Xeon).", "r²SCAN+rVV10 states of a free atom in the DFT code (1 atoms): 363 s on 8 vCPUs (AMD EPYC).", "r²SCAN+rVV10 single points for the adatom's vibrations in the DFT code, 2 runs (65 atoms): 32 to 48 s each on one H100.", "rev-vdW-DF2 relaxation of a clean slab, 2 runs (64 atoms): 36 to 160 s each on 16 vCPUs (AMD EPYC).", "rev-vdW-DF2 single point of a clean slab, with the search for lower states, in the DFT code (64 atoms): 246 s on 16 vCPUs (Intel Xeon).", "rev-vdW-DF2 states of a free atom in the DFT code (1 atoms): 43 s on 8 vCPUs (AMD EPYC).", "rev-vdW-DF2 points that settle a minimum, and its search for lower states, in the DFT code (65 atoms): 29 s on one H100.", "rev-vdW-DF2 points that settle a saddle, and its search for lower states, in the DFT code (65 atoms): 44 s on one H100.", "RPBE relaxation of a clean slab, 2 runs (64 atoms): 27 to 177 s each on 16 vCPUs (AMD EPYC).", "RPBE single point of a clean slab, with the search for lower states, in the DFT code (64 atoms): 148 s on 16 vCPUs (AMD EPYC).", "RPBE states of a free atom in the DFT code (1 atoms): 55 s on 8 vCPUs (AMD EPYC).", "RPBE points that settle a minimum, and its search for lower states, in the DFT code (65 atoms): 22 s on one H100.", "RPBE points that settle a saddle, and its search for lower states, in the DFT code (65 atoms): 33 s on one H100."]}